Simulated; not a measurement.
{"material": "amorphous Ge₂₀Ag₁₁Se₄₇S₂₂", "nominal_atomic_percent": {"Ag": 11.0, "Ge": 20.0, "S": 22.0, "Se": 47.0}, "how_its_cells_were_made": "The learned potential PET-MAD-S 1.6 cooled 6 melts of about 99 atoms (starting temperature 1200 to 1400 K) at 13 to 15 K/ps, under 1 GPa and with its pressure corrected to DFT's, to 45% of their starting temperature, and then to 300 K in a few ps. VASP, in r²SCAN+rVV10 without spin, then relaxed each glass's atoms and volume at 0 K. The melts were cooled under a load, which was chosen to bring six trial glasses near their measured densities. So fast a quench leaves more disorder than a real glass has, and the composition may really crystallise or unmix.", "cell": "Number 3 of 6. One cell's values scatter about the glass's.", "atoms_in_the_cell": {"Ag": 10, "Ge": 20, "S": 22, "Se": 47}, "structure": {"method": "A learned potential's quench, last relaxed in r²SCAN+rVV10 by our DFT code.", "cubic_cell_side_angstrom": 13.898, "positions_angstrom": {"Ag": [[5.15, 9.26, 0.72], [7.93, 9.9, 2.41], [4.45, 11.34, 7.77], [5.12, 3.01, 0.84], [1.23, 4.17, 7.49], [12.42, 12.85, 13.75], [9.84, 13.01, 5.24], [1.9, 2.82, 10.08], [9.42, 4.71, 2.09], [6.47, 10.7, 12.21]], "Ge": [[8.49, 7.48, 13.29], [12.23, 13.52, 9.99], [1.7, 4.09, 1.68], [13.79, 4.34, 12.75], [10.22, 4.99, 12.37], [12.55, 1.94, 6.84], [9.6, 3.44, 5.51], [3.13, 10.96, 11.32], [2.71, 5.89, 0.32], [4.87, 4.54, 4.69], [11.15, 9.91, 0.2], [5.73, 7.74, 3.97], [7.22, 0.08, 13.19], [0.97, 9.32, 13.55], [1.34, 10.75, 5.8], [0.23, 13.72, 4.33], [7.23, 5.71, 6.93], [10.2, 1.46, 11.52], [4.8, 4.75, 9.38], [5.29, 1.16, 10.25]], "S": [[8.94, 1.53, 13.33], [0.21, 1.83, 5.25], [1.68, 9.25, 11.41], [3.53, 11.51, 13.47], [0.03, 4.51, 3.11], [3.36, 6.02, 10.54], [6.17, 6.44, 8.74], [12.72, 8.55, 13.26], [13.79, 0.3, 2.15], [9.59, 8.47, 1.15], [6.8, 13.56, 11.01], [12.06, 11.2, 1.66], [2.34, 10.2, 7.63], [0.94, 6.26, 12.88], [10.47, 1.39, 6.26], [13.15, 11.29, 6.47], [11.8, 4.47, 13.83], [6.16, 3.87, 6.37], [0.98, 2.78, 13.86], [7.3, 12.72, 5.67], [1.48, 9.33, 4.07], [12.44, 12.27, 4.8]], "Se": [[12.59, 4.16, 7.3], [2.3, 12.67, 4.75], [10.04, 7.19, 11.47], [10.14, 13.72, 2.46], [8.03, 11.78, 0.05], [10.77, 4.85, 4.15], [3.03, 2.29, 2.54], [4.46, 4.88, 13.12], [12.62, 11.31, 10.9], [6.38, 8.11, 12.59], [8.67, 1.67, 2.5], [6.68, 12.57, 7.71], [11.95, 1.44, 2.39], [3.14, 0.82, 11.4], [3.84, 6.64, 4.96], [6.44, 4.49, 2.85], [2.25, 12.92, 10.16], [10.87, 7.91, 6.7], [11.02, 9.11, 4.61], [7.71, 2.19, 4.58], [6.22, 3.3, 10.65], [9.18, 10.5, 4.78], [2.96, 7.45, 8.88], [5.86, 6.6, 1.89], [5.01, 10.21, 10.15], [0.78, 6.81, 8.12], [10.62, 9.45, 8.38], [1.41, 11.57, 0.36], [8.28, 5.08, 13.77], [3.22, 2.86, 4.81], [5.17, 0.66, 7.93], [13.32, 6.39, 9.95], [9.9, 11.22, 12.45], [5.48, 9.97, 3.27], [13.35, 6.61, 2.75], [9.89, 13.85, 9.72], [7.63, 7.47, 5.38], [13.68, 0.42, 8.33], [9.25, 4.69, 7.54], [2.6, 8.17, 1.11], [13.49, 3.96, 10.41], [12.51, 0.88, 12.07], [0.17, 7.63, 4.76], [3.52, 3.25, 8.04], [9.99, 3.57, 10.51], [12.89, 9.68, 9.23], [5.55, 0.47, 0.73]]}}, "density": {"method": "The volume that VASP's r²SCAN+rVV10 gave after the learned potential's quench.", "known_error": "It was about 4% under the measured density in 32 chalcogenide glasses and films.", "g_per_cm3": 4.3}, "thermal_conductivity": {"method": "Calculated by the harmonic theory of Allen and Feldman, in r²SCAN+rVV10 without spin, by our plane-wave PAW DFT code. That relaxed the cell's atoms again at its volume, to 0.003 eV/Å, and found its force constants by perturbation theory, at 420 eV and Γ. They were interpolated to 4×4×4 wavevectors. The long-ranged forces of the Born charges are left out in this cell, where the filled and empty levels at that k-point, which may be a defect's, lie within 0.5 eV, and the levels there are smeared by 0.05 eV. A mode's diffusivity sums its couplings to the others by the heat flux, and we gave that sum's delta function a Gaussian's standard deviation of 0.44 meV, which is four spacings of the lower half of the modes. The modes have Bose–Einstein statistics, and the structure is frozen at every temperature. Anharmonicity, the long free paths of sound waves, any electrons' heat and a film's interfaces are left out.", "known_error": "It usually reads low, and it failed its check on changes. For about 35 chalcogenide glasses and films at room temperature, it gave a median of about 0.75 of the measured value, and 0.6 to 1.15 for eight in ten. Most bulk selenides read about 0.7, as did Ge₂Sb₂Te₅, the best-measured film, while one laboratory's films and two Te-rich glasses mostly read high. It followed the changes among bulk Ge–Ga–Se glasses, but among like tellurides it did worse than assuming none. Other temperatures are unchecked, and many such glasses soften or crystallise below 600 K.", "at_300_k_w_per_m_k": 0.155, "along_x_y_and_z_at_300_k_w_per_m_k": [0.161, 0.159, 0.145], "by_temperature_w_per_m_k": {"100 K": 0.14, "150 K": 0.148, "200 K": 0.152, "250 K": 0.154, "300 K": 0.155, "400 K": 0.156, "500 K": 0.156, "600 K": 0.156}}, "run_times": ["r²SCAN+rVV10 relaxation, perturbation theory and Allen–Feldman sums in our DFT code (99 atoms): 3,419 s on 16 vCPUs (AMD EPYC)."]}